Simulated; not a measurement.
{"material": "amorphous Si₅₃Al₄₇ oxynitride with 7% N", "nominal_atomic_percent": {"Al": 17.37, "N": 4.41, "O": 58.62, "Si": 19.59}, "how_its_cells_were_made": "The learned potential PET-MAD-S 1.6 cooled 6 melts of about 101 atoms (starting temperature 3800 to 4300 K) at 84 to 95 K/ps, with its pressure corrected to DFT's, to 45% of their starting temperature, and then to 300 K in a few ps. VASP, in r²SCAN+rVV10 without spin, then relaxed each glass's atoms and volume at 0 K. Springs kept the hot anions from pairing. So fast a quench leaves more disorder than a real glass has, and the composition may really crystallise or unmix.", "cell": "Number 5 of 6. One cell's values scatter about the glass's.", "atoms_in_the_cell": {"Al": 18, "N": 4, "O": 61, "Si": 20}, "structure": {"method": "A learned potential's quench, last relaxed in r²SCAN+rVV10 by our DFT code.", "cubic_cell_side_angstrom": 10.835, "positions_angstrom": {"Al": [[8.34, 0.56, 7.84], [10.39, 4.41, 6.82], [7.5, 1.86, 2.51], [5.7, 3.55, 10.51], [4.95, 4.76, 7.69], [2.06, 5.12, 2.87], [8.74, 4.31, 0.53], [9.7, 7.99, 2.4], [3.21, 9.88, 1.61], [7.58, 5.16, 8.72], [2.89, 3.11, 9.14], [2.27, 10.8, 8.2], [3.4, 5.35, 0.09], [7.63, 9.27, 6.27], [4.7, 3.2, 2.16], [2.44, 1.95, 3.2], [0.54, 1.69, 5.27], [10.21, 2.19, 2.24]], "N": [[3.38, 4.18, 6.76], [7.4, 0.3, 1.33], [0.09, 1.66, 0.62], [9.57, 9.8, 2.55]], "O": [[0.47, 8.53, 6.19], [5.58, 2.11, 0.78], [2.47, 6.13, 1.4], [0.34, 4.96, 3.0], [2.89, 2.06, 10.51], [2.32, 0.65, 1.72], [6.52, 6.0, 4.05], [8.7, 2.92, 1.57], [2.66, 1.95, 7.8], [9.43, 7.01, 3.75], [4.85, 6.05, 6.14], [4.76, 2.01, 5.89], [4.72, 4.46, 0.86], [4.07, 10.77, 8.16], [6.22, 7.24, 0.09], [10.61, 2.82, 6.23], [2.09, 4.46, 10.03], [2.85, 5.62, 4.34], [8.65, 4.45, 7.38], [0.34, 7.58, 1.72], [9.45, 1.23, 8.98], [4.74, 10.36, 0.95], [6.42, 3.81, 7.75], [4.91, 10.48, 4.9], [10.55, 5.5, 5.52], [0.93, 0.26, 6.96], [10.48, 0.02, 4.97], [9.57, 10.19, 10.67], [6.82, 10.32, 7.51], [7.36, 4.05, 10.18], [3.1, 9.47, 3.26], [6.39, 3.62, 2.78], [2.43, 8.73, 0.58], [8.4, 8.3, 0.98], [9.04, 1.37, 3.38], [6.95, 7.71, 6.14], [8.21, 5.81, 1.27], [5.41, 8.64, 8.87], [6.64, 1.37, 3.96], [2.03, 9.03, 8.2], [8.02, 9.98, 4.77], [4.96, 7.96, 4.35], [2.33, 1.97, 5.15], [7.94, 1.82, 6.78], [2.35, 6.68, 6.77], [0.39, 4.97, 8.21], [0.98, 6.75, 10.17], [4.25, 1.74, 3.28], [5.95, 6.05, 8.56], [1.19, 0.31, 9.77], [8.77, 4.51, 3.73], [3.03, 8.99, 5.82], [6.95, 3.8, 5.31], [3.88, 6.63, 9.88], [0.67, 2.03, 3.44], [2.89, 3.56, 2.5], [9.22, 9.94, 7.11], [4.5, 3.82, 9.23], [10.3, 4.53, 10.65], [6.17, 0.31, 9.73], [8.35, 6.53, 9.57]], "Si": [[5.33, 7.21, 9.57], [5.89, 6.96, 5.18], [3.19, 5.63, 5.88], [1.7, 1.23, 0.32], [10.72, 10.01, 6.4], [7.18, 4.54, 3.9], [3.29, 2.53, 6.37], [8.63, 9.99, 1.16], [5.2, 1.18, 4.54], [7.81, 6.94, 0.21], [7.56, 3.35, 6.71], [1.54, 7.41, 0.72], [9.17, 10.66, 3.91], [5.93, 0.46, 0.51], [10.35, 0.68, 10.18], [0.6, 5.22, 9.75], [10.03, 5.54, 4.01], [1.98, 8.25, 6.82], [5.49, 10.22, 8.55], [3.97, 9.22, 4.55]]}}, "density": {"method": "The volume that VASP's r²SCAN+rVV10 gave after the learned potential's quench.", "known_error": "It was 4% from the measured density (root mean square) in 45 oxide glasses and dense films.", "g_per_cm3": 2.71}, "thermal_conductivity": {"method": "Calculated by the harmonic theory of Allen and Feldman, in r²SCAN+rVV10 without spin, by our plane-wave PAW DFT code. That relaxed the cell's atoms again at its volume, to 0.003 eV/Å, and found its force constants by perturbation theory, at 500 eV and Γ. They were interpolated to 4×4×4 wavevectors, with the long-ranged forces of the Born charges. A mode's diffusivity sums its couplings to the others by the heat flux, and we gave that sum's delta function a Gaussian's standard deviation of 1.5 meV, which is four spacings of the lower half of the modes. The modes have Bose–Einstein statistics, and the structure is frozen at every temperature. Anharmonicity, the long free paths of sound waves, any electrons' heat and a film's interfaces are left out.", "known_error": "It usually reads low, and it failed its check on films. For about 55 bulk oxide glasses at room temperature, it gave a median 0.8 of the measured value, and 0.65 to 1.1 for eight in ten. About a quarter of those were measured as diffusivities, which we multiplied by our own heat capacities. For 19 oxide and nitride films the median was 0.8 too, but that range was 0.5 to 1.6, and it predicted the changes between one laboratory's films no better than assuming none. In–Zn and In–Ga–Zn oxides read 0.45 to 0.75, and no oxide of Hf or Zr could be checked. Other temperatures are nearly unchecked, and the cold values can be much lower still, as Si₃N₄'s was at 100 K.", "at_300_k_w_per_m_k": 1.13, "along_x_y_and_z_at_300_k_w_per_m_k": [1.2, 1.09, 1.09], "by_temperature_w_per_m_k": {"100 K": 0.492, "150 K": 0.727, "200 K": 0.901, "250 K": 1.03, "300 K": 1.13, "400 K": 1.25, "500 K": 1.33, "600 K": 1.38}}, "dielectric_response": {"method": "Perturbation theory in r²SCAN+rVV10 by our DFT code, on a shifted 2×2×2 mesh, with the ions' part from the harmonic modes at Γ. One soft mode can dominate that part in a cell.", "known_error": "These weren't themselves checked against measurements. In 356 oxide cells both constants were a median 2% above those of a method in VASP, whose static constant erred by about 25% against measured oxides. That one was 1.6 to 1.8 times too high for five of nine films with much La or Zr, and only 0.4 to 0.6 of the four highest measured constants, those of Nb₂O₅, SrTa₂O₆, LaLuO₃ and a bismuth borate.", "electronic_dielectric_constant": 2.56, "static_dielectric_constant": 6.01, "mean_born_charges_e": {"Al": 2.78, "N": -2.02, "O": -1.73, "Si": 3.17}}, "run_times": ["r²SCAN+rVV10 relaxation, perturbation theory with a field and Allen–Feldman sums in our DFT code (103 atoms): 401 s on 16 vCPUs (AMD EPYC)."]}